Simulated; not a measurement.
{"formula": "Cs6PbS4", "space_group": "P6_3mc", "property": "electric field gradients and quadrupole couplings", "method": {"name": "r²SCAN+rVV10", "program": "dft", "known_error": "In our tests on 74 crystals, 83 quadrupole couplings of various elements lay typically 10% from the measured ones, and within 25% four times in five, though small ones can be far off."}, "notes": ["The gradients are for atoms at rest. Vzz is the tensor's principal value of largest size. A coupling is the size of eQVzz/h, for the isotope's tabulated quadrupole moment Q (Stone, IAEA, INDC(NDS)-0833, 2021). A site's number counts its element's sites in the structure's order.", "Spin–orbit coupling is left out, which can move the gradients at and beside Pb. In our tests it moved some heavy elements' by next to nothing, and Bi's in Bi₂Se₃ by over half.", "We haven't compared a gradient at Pb with measurement, so the known error doesn't cover it."], "caution": "Some of these results are doubtful; see the notes after them.", "structure": {"cell": {"a": 11.214, "c": 7.949}, "sites": [["Cs", "6c", 0.1477, 0.8523, 0], ["Cs", "6c", 0.4731, 0.5269, 0.3039], ["Pb", "2b", "1/3", "2/3", 0.6754], ["S", "2b", "1/3", "2/3", 0.0205], ["S", "6c", 0.1898, 0.8102, 0.5804]], "relaxed_in": "r²SCAN+rVV10", "starting_structure": "a guess, made by putting other elements into another crystal's structure, and relaxing or resizing it with learned potentials"}, "values": {"sites": {"Cs1": {"Vzz_1e21_V_per_m2": 8.31, "asymmetry": 0.59, "isotope": "133Cs", "quadrupole_coupling_size_MHz": 0.69, "highest_NQR_line_MHz": 0.142}, "Cs2": {"Vzz_1e21_V_per_m2": -5.55, "asymmetry": 0.83, "isotope": "133Cs", "quadrupole_coupling_size_MHz": 0.46, "highest_NQR_line_MHz": 0.091}, "Pb": {"Vzz_1e21_V_per_m2": -5.41, "asymmetry": 0.0}, "S1": {"Vzz_1e21_V_per_m2": 5.56, "asymmetry": 0.0, "Vzz_axis": "along c (towards a neighbouring Pb)", "isotope": "33S", "quadrupole_coupling_size_MHz": 9.33, "highest_NQR_line_MHz": 4.67}, "S2": {"Vzz_1e21_V_per_m2": 4.38, "asymmetry": 0.02, "Vzz_axis": "towards a neighbouring Pb", "isotope": "33S", "quadrupole_coupling_size_MHz": 7.34, "highest_NQR_line_MHz": 3.67}}}, "ground_state": {"method": "r²SCAN+rVV10", "program": "dft", "energy_above_hull_meV_per_atom": 0, "magnetic_order": "none"}, "notes_on_the_results": {"notes": ["By Löwdin's projections, S1's p orbital along the axis of Vzz holds 1.46 electrons, and the two across it 1.63 each on average; S2's p orbital along the axis of Vzz holds 1.50 electrons, and the two across it 1.62 each on average. These counts move charge from anions to cations, so they compare only between sites with like neighbours, and to about 0.03 electron. In our tests an imbalance of under 0.2 electron followed the gradient poorly.", "Where the asymmetry is near 1, Vzz's sign and axis say little.", "The remaining notes are on the crystal's structure and ground state.", "Spin–orbit coupling narrows the gap in r²SCAN+rVV10 little, if at all. In our tests on such compounds of Pb, Bi or Po, that gap was typically 20 to 30% narrower than HSE06's, which may itself be too wide."]}, "run_times": {"this_property": ["r²SCAN+rVV10 single point with electric field gradients (22 atoms, 80 k-points): 33 s on 16 vCPUs (Intel Xeon).", "r²SCAN+rVV10 single point (22 atoms, 80 k-points): 29 s on 16 vCPUs (Intel Xeon).", "Together these used 17 vCPU-minutes."]}}